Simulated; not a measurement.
{"formula": "Zr3Ru2Au", "space_group": "P4/mmm", "property": "plasma frequency and Fermi velocity", "method": {"name": "r²SCAN", "program": "The DFT code and BoltzTraP2 26.3.1", "known_error": "In our tests on 28 metals, its plasma frequencies missed the measured ones by 13% in the median and were mostly too high, most of all in the magnets Fe and FeSn, at 1.7 and 2.6 times the measured."}, "notes": ["BoltzTraP2 interpolated the bands from 1125 irreducible k-points. The sums over the Fermi surface are at 300 K, without spin–orbit coupling. The plasma frequency is Drude's, unscreened. All electrons are taken to have one mean free path λ, which isn't calculated. Correlations that make electrons heavier are left out."], "structure": {"cell": {"a": 3.243, "c": 10.397}, "sites": [["Zr", "1a", 0, 0, 0], ["Zr", "2g", 0, 0, 0.3163], ["Ru", "2h", 0.5, 0.5, 0.1587], ["Au", "1d", 0.5, 0.5, 0.5]], "relaxed_in": "r²SCAN", "starting_structure": "a calculated one from the Alexandria database"}, "values": {"plasma_frequency_eV": 4.36, "rms_fermi_velocity_1e5_m_per_s": 4.75, "resistivity_times_mean_free_path_1e-16_ohm_m2": 13.3, "lowest_plasma_frequency_eV": 3.35, "highest_plasma_frequency_eV": 4.78, "resistivity_times_mean_free_path_along_best_axis_1e-16_ohm_m2": 11.5, "resistivity_times_mean_free_path_along_worst_axis_1e-16_ohm_m2": 19.5}, "ground_state": {"method": "r²SCAN", "program": "dft", "energy_above_hull_meV_per_atom": 51, "magnetic_order": "none"}, "notes_on_the_results": {"notes": ["The plasma frequency is 4.78 eV in the ab plane and 3.35 along c, with a root mean square of 4.36. On their own k-mesh, these sums have 0.59 states per eV and atom at the Fermi level.", "The resistivity times λ is 11.5 × 10⁻¹⁶ Ω m² in the ab plane and 19.5 along c, with a harmonic mean of 13.3."]}, "run_times": {"this_property": ["r²SCAN single point with band energies, 5 runs (6 atoms, 392 k-points): from 12 s (bands at 84 k-points) to 28 s (bands at 320 k-points) on 4 vCPUs (AMD EPYC), summing to 1.7 min.", "r²SCAN single point with band energies, 2 runs (6 atoms, 392 k-points): 10 s (bands at 462 k-points) and 17 s (bands at 1,125 k-points) on 16 vCPUs (AMD EPYC).", "BoltzTraP2, band interpolation and Boltzmann transport, 4 runs (6 atoms, 7 bands): from 5 s (84 irreducible k-points) to 14 s (1,125 irreducible k-points) on 4 vCPUs (AMD EPYC), summing to 34 s.", "Together these used 16 vCPU-minutes."]}}